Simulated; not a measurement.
{"material": "Pnma GeSe(001) on F-43m GaP(110)", "family": "junctions of semiconductors and insulators", "design": {"substrate": "GaP", "film": "GeSe", "fit": 1}, "method": "One abrupt interface between two stoichiometric slabs in vacuum, at 0 K, with the film strained to the substrate. Indices are on the axes of each space group's standard setting. Each crystal was relaxed beforehand in r²SCAN+rVV10 in VASP. The learned potential PET-MAD ranked its faces and endings, and with D3 chose the arrangement, and but for magnetic metals and some other magnets set the film's thinning and inner displacements and each slab's far face, which DFT holds as they are. r²SCAN+rVV10 in our DFT code (PAW, 480 eV, dipole correction) relaxed up to 6 Å on each side of the interface, and the same atoms of each slab alone, for up to three pairs of endings. The values are those of the pair with the highest work of separation less the cost of its two cuts, which is the potential's less what the bare slabs gain in DFT. Band edges are those of the unstrained bulk crystals in HSE06, plus any spin–orbit shift from r²SCAN in VASP, lined up by the atoms' potentials in each slab's middle, and followed to the interface along any field there.", "check_against_measurements": {"summary": "The valence offsets were compared with published measurements on 103 pairs, whatever face was measured, and the conduction offsets on 40, many of them derived from measured gaps. They were 0.91 and 0.93 eV off (root mean square). Half of the valence offsets were within 0.38 eV, but 19 missed by over 1 eV, and the worst by 3.9 eV. Sorted afterwards, those with a face that is said to be made neutral by a partly filled plane, or with a warning of a field, did no better than predicting no change, and those with a gap of over 6 eV were about 1.2 eV off. The work and the dipole are unchecked. About a fifth of the library was added after this comparison: most of its magnets, ordered alloys and semimetals, every crystal of over 24 atoms, and those with Pr, Nd or a noble gas.", "properties": {"valence offset": {"bar": "missed, with a mean error in a change of 0.92 eV, against a bar of 0.35 and 1.76 for predicting no change", "least_change_taken_as_resolved": "0.95 eV"}, "conduction offset": {"bar": "missed, with a mean error in a change of 0.70 eV, against a bar of 0.35 and 1.42 for predicting no change", "least_change_taken_as_resolved": "0.95 eV"}}}, "known_limit": "Our DFT code often warns that a k-mesh, which is shifted off Γ, lacks the crystal's symmetry. For 107 bulk crystals with that warning, the HSE06 gaps were within 0.1 eV of VASP's. Its effect on the slabs is untested.", "warnings": ["Nothing tests how far the two crystals would react in time, or whether this interface could be grown. Other faces, endings or oxygen contents can give very different values."], "caution": "Some of these results are doubtful; see the notes after them.", "substrate": {"formula": "GaP", "space_group": "F-43m", "lattice_lengths_A": [5.434, 5.434, 5.434], "face": "(110)", "cells_in_the_ending": 1, "outer_planes_before_relaxing": "GaP, GaP at 1.9 Å", "on_the_relaxed_bare_face": "each element's outermost atom lies at a depth of 0.0 Å for P and 0.6 Å for Ga", "hse06_gap_eV": 2.21, "r2scan_rvv10_gap_without_spin_orbit_coupling_eV": 1.79, "spin_orbit_coupling_included": true, "bare_ionisation_energy_eV": 5.75, "bare_electron_affinity_eV": 3.54}, "film": {"formula": "GeSe", "space_group": "Pnma", "lattice_lengths_A": [10.904, 3.785, 4.571], "face": "(001)", "cells_in_the_ending": 1, "outer_planes_before_relaxing": "Ge, Se₂ at 1.8 Å, Ge at 2.3 Å", "on_the_relaxed_bare_face": "each element's outermost atom lies at a depth of 0.0 Å for Ge and 1.2 Å for Se", "note": "The lattice lengths are the unstrained crystal's, and the bare levels the strained film's.", "hse06_gap_eV": 1.33, "r2scan_rvv10_gap_without_spin_orbit_coupling_eV": 1.04, "spin_orbit_coupling_included": true, "bare_ionisation_energy_eV": 4.85, "bare_electron_affinity_eV": 3.52}, "fit": "1 cell of GeSe(001) on 2 of GaP(110), with [010] along [1-10], in 41.8 Å² and 80 atoms; the film is strained by +1.5% and −0.3% in the plane and −0.9% along its normal", "values": {"valence_offset_eV": 0.29, "conduction_offset_eV": -0.6, "work_of_separation_J_per_m2": 0.62, "shortest_distance_across_A": 2.42, "interface_dipole_eV": -0.62, "alignment": "straddling (type I), with the lower conduction edge in GeSe and the higher valence edge in GeSe"}, "standard_errors": {}, "definitions": {"valence_offset_eV": "The film's valence edge less the substrate's.", "conduction_offset_eV": "The film's conduction edge less the substrate's.", "work_of_separation_J_per_m2": "The energy to part the interface into two relaxed slabs, with the film still strained.", "shortest_distance_across_A": "The shortest distance between an atom of the substrate and one of the film.", "interface_dipole_eV": "How far joining raises the film's levels against the substrate's, from where a common vacuum level puts them."}, "search": ["the learned potential PET-MAD, with D3's dispersion, relaxed 32 placings, and has a work of separation of 0.60 J/m² for this one", "GaP ends, before relaxing and in one cell of its face, in GaP, GaP at 1.9 Å", "GeSe ends, before relaxing and in one cell of its face, in Ge, Se₂ at 1.8 Å, Ge at 2.3 Å"], "other_endings": [], "bonding": "shortest distance across 2.42 Å (Ge–P, the film's atom first); contacts within 1.17 times their covalent radii and 0.7 Å of both atoms' shortest: Ge–P 2.4 per nm² at 2.42 Å, Se–Ga 2.4 per nm² at 2.47 Å, Ge–Ga 2.4 per nm² at 2.74 Å", "structure": {"cell_A": [[3.843, 0.0, 0.0], [0.0, 10.869, 0.0], [0.0, 0.0, 56.0]], "symbols": "Ga P Ga P Ga P Ga P Ga P Ga P Ga P Ga P Ga P Ga P Ga P Ga P Ga P Ga P Ga P Ga P Ga P Ga P Ga P Ga P Ge Se Se Ge Ge Se Se Ge Ge Se Se Ge Ge Se Se Ge Ge Se Se Ge Ge Se Se Ge Ge Se Se Ge Ge Se Se Ge Ge Se Se Ge Ge Se Se Ge", "substrate_atoms": 40, "positions_from_the_learned_potential_A": [[1.92, 2.34, 7.64], [3.84, 1.2, 7.04], [3.84, 0.0, 9.09], [1.92, 4.08, 9.17], [1.92, 2.7, 11.1], [3.84, 1.34, 11.06], [0.0, 0.0, 13.0], [1.92, 4.08, 13.0], [1.92, 2.72, 14.92], [0.0, 1.36, 14.92], [0.0, 0.0, 16.84], [1.92, 4.08, 16.84], [1.92, 2.72, 18.76], [0.0, 1.36, 18.76], [0.03, 10.81, 20.64], [1.89, 4.13, 20.65], [1.95, 2.7, 22.48], [0.01, 1.36, 22.49], [3.59, 10.74, 24.29], [2.14, 3.93, 24.5], [1.92, 7.77, 7.64], [3.84, 6.64, 7.04], [3.84, 5.44, 9.09], [1.92, 9.51, 9.17], [1.92, 8.14, 11.1], [3.84, 6.77, 11.06], [0.0, 5.43, 13.0], [1.92, 9.51, 13.0], [1.92, 8.15, 14.92], [0.0, 6.79, 14.92], [0.0, 5.43, 16.84], [1.92, 9.51, 16.84], [1.92, 8.15, 18.76], [0.0, 6.79, 18.76], [3.82, 5.48, 20.72], [1.94, 9.45, 20.72], [1.87, 8.2, 22.76], [3.83, 6.79, 22.69], [0.15, 5.33, 24.55], [1.7, 9.48, 24.74], [3.12, 8.8, 48.96], [1.2, 7.78, 47.61], [3.12, 0.14, 47.69], [1.2, 5.22, 47.14], [1.2, 10.64, 46.03], [3.13, 5.5, 45.49], [1.2, 2.25, 45.4], [3.12, 8.02, 44.86], [3.12, 2.5, 43.72], [1.2, 7.7, 43.19], [3.12, 0.03, 43.08], [1.2, 5.21, 42.61], [1.2, 10.65, 41.38], [3.12, 5.46, 40.91], [1.2, 2.26, 40.81], [3.12, 7.94, 40.35], [3.12, 2.51, 39.11], [1.2, 7.7, 38.65], [3.12, 0.03, 38.55], [1.2, 5.21, 38.08], [1.2, 10.65, 36.85], [3.12, 5.46, 36.38], [1.2, 2.26, 36.28], [3.12, 7.94, 35.82], [3.12, 2.51, 34.58], [1.2, 7.7, 34.12], [3.12, 0.03, 34.02], [1.2, 5.21, 33.55], [1.2, 10.65, 32.32], [3.12, 5.46, 31.85], [1.13, 2.29, 31.79], [3.24, 7.9, 31.22], [3.03, 2.57, 30.12], [1.38, 7.73, 29.51], [3.0, 0.05, 29.65], [1.74, 5.66, 28.03], [1.06, 10.49, 28.02], [3.75, 6.66, 26.61], [0.94, 2.26, 27.38], [2.79, 1.99, 25.77]], "relaxed_positions_A": [[1.92, 2.34, 7.64], [3.84, 1.2, 7.04], [3.84, 0.0, 9.09], [1.92, 4.08, 9.17], [1.92, 2.7, 11.1], [3.84, 1.34, 11.06], [0.0, 0.0, 13.0], [1.92, 4.08, 13.0], [1.92, 2.72, 14.92], [0.0, 1.36, 14.92], [0.0, 0.0, 16.84], [1.92, 4.08, 16.84], [1.92, 2.72, 18.76], [0.0, 1.36, 18.76], [0.02, 10.81, 20.64], [1.9, 4.13, 20.65], [1.96, 2.71, 22.49], [0.02, 1.36, 22.51], [3.63, 10.72, 24.3], [2.12, 3.92, 24.52], [1.92, 7.77, 7.64], [3.84, 6.64, 7.04], [3.84, 5.44, 9.09], [1.92, 9.51, 9.17], [1.92, 8.14, 11.1], [3.84, 6.77, 11.06], [0.0, 5.43, 13.0], [1.92, 9.51, 13.0], [1.92, 8.15, 14.92], [0.0, 6.79, 14.92], [0.0, 5.43, 16.84], [1.92, 9.51, 16.84], [1.92, 8.15, 18.76], [0.0, 6.79, 18.76], [3.83, 5.48, 20.72], [1.94, 9.45, 20.72], [1.89, 8.2, 22.77], [3.85, 6.78, 22.71], [0.14, 5.32, 24.57], [1.74, 9.47, 24.76], [3.13, 8.8, 48.96], [1.21, 7.78, 47.61], [3.13, 0.15, 47.69], [1.21, 5.23, 47.14], [1.2, 10.64, 46.02], [3.13, 5.51, 45.48], [1.2, 2.25, 45.39], [3.13, 8.02, 44.85], [3.12, 2.5, 43.71], [1.21, 7.7, 43.18], [3.13, 0.03, 43.07], [1.21, 5.22, 42.6], [1.21, 10.65, 41.37], [3.13, 5.46, 40.9], [1.21, 2.27, 40.8], [3.13, 7.95, 40.34], [3.13, 2.51, 39.1], [1.21, 7.7, 38.65], [3.13, 0.03, 38.54], [1.21, 5.22, 38.07], [1.21, 10.65, 36.84], [3.13, 5.46, 36.37], [1.21, 2.27, 36.27], [3.13, 7.95, 35.81], [3.13, 2.51, 34.57], [1.21, 7.7, 34.12], [3.13, 0.03, 34.01], [1.21, 5.22, 33.54], [1.21, 10.65, 32.31], [3.13, 5.46, 31.84], [1.13, 2.3, 31.8], [3.26, 7.91, 31.21], [3.04, 2.58, 30.12], [1.38, 7.75, 29.5], [2.97, 0.06, 29.65], [1.71, 5.65, 28.05], [1.03, 10.54, 27.99], [3.72, 6.66, 26.62], [0.94, 2.3, 27.42], [2.77, 1.97, 25.8]], "largest_force_eV_per_A": 0.033}, "notes_on_the_results": {"warnings": ["The joined cell has rearranged, moving an atom of Se in GeSe by 1.5 Å, and another search could end elsewhere.", "The calculated cell of GeSe differs in shape from its measured one by over 5%, so the fit and the strains may not be the real crystal's."]}, "run_times": ["structure search with the learned potential PET-MAD and D3 (80 atoms): 124 s on 16 vCPUs (Intel Xeon).", "r²SCAN+rVV10 potentials and edges of a bulk crystal in our DFT code, 2 runs (2 to 8 atoms): 3 to 7 s each on 16 vCPUs (AMD EPYC).", "HSE06 band edges of a bulk crystal in our DFT code, 2 runs (2 to 8 atoms): 8 to 10 s each on 16 vCPUs (AMD EPYC, Intel Xeon).", "r²SCAN+rVV10 relaxation of a slab in our DFT code, 3 runs (40 to 80 atoms): 27 to 127 s each on 16 vCPUs (AMD EPYC, Intel Xeon).", "r²SCAN+rVV10 single point of a slab in our DFT code, 3 runs (40 to 80 atoms): 13 to 84 s each on 16 vCPUs (AMD EPYC)."]}